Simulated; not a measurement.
{"formula": "TiV4W2", "space_group": "P1", "property": "electric field gradients and quadrupole couplings", "method": {"name": "r²SCAN", "program": "dft", "known_error": "In our tests on 74 crystals, none a known magnet or with a U, 83 quadrupole couplings lay typically 10% from the measured ones, but small ones can be far off, and in four salts with nearly degenerate d orbitals Fe's Mössbauer splittings were mostly 1.6 to 3 times too large."}, "notes": ["The gradients are for atoms at rest. Vzz is the tensor's principal value of largest size. A coupling is the size of eQVzz/h, for the isotope's tabulated quadrupole moment Q (Stone, IAEA, INDC(NDS)-0833, 2021). A site's number counts its element's sites in the structure's order.", "Spin–orbit coupling is left out, which can move the gradients at and beside W. In our tests it moved some heavy elements' by next to nothing, and Bi's in Bi₂Se₃ by over half.", "We haven't compared a gradient at W1, W2, W3 and W4 with measurement, so the known error doesn't cover it.", "The gradients are those of the magnetic state, whose order, uneven filling of the orbitals or slight distortion can give a site a gradient or an asymmetry that the structure's symmetry forbids. Where it makes a site's atoms differ, the largest is given. An NQR line leaves out the hyperfine field of that order, which would split it.", "The remaining notes are on the crystal's structure and ground state.", "r²SCAN can give a metal moments that are too large, or that the real one lacks, and can choose the wrong order."], "caution": "Some of these results are doubtful; see the notes after them.", "structure": {"cell": {"a": 5.29, "b": 6.878, "c": 6.891, "alpha": 113.51, "beta": 104.92, "gamma": 104.92}, "sites": [["Ti", "1a", 0, 0, 0], ["Ti", "1a", 0.1445, 0.5816, 0.8616], ["V", "1a", 0.0725, 0.2926, 0.4322], ["V", "1a", 0.2195, 0.8642, 0.3006], ["V", "1a", 0.3651, 0.4368, 0.1521], ["V", "1a", 0.4334, 0.7235, 0.5831], ["V", "1a", 0.5065, 0.0113, 0.0066], ["V", "1a", 0.638, 0.5732, 0.8585], ["V", "1a", 0.7799, 0.1461, 0.7146], ["V", "1a", 0.9253, 0.7183, 0.5664], ["W", "1a", 0.2813, 0.1485, 0.7204], ["W", "1a", 0.5714, 0.2947, 0.4337], ["W", "1a", 0.7109, 0.8614, 0.2871], ["W", "1a", 0.8664, 0.4342, 0.147]], "relaxed_in": "r²SCAN", "starting_structure": "a calculated one from the Alexandria database"}, "values": {"sites": {"Ti1": {"Vzz_1e21_V_per_m2": 0.81, "asymmetry": 0.62, "isotope": "49Ti", "quadrupole_coupling_size_MHz": 4.85, "highest_NQR_line_MHz": 0.997}, "Ti2": {"Vzz_1e21_V_per_m2": 0.77, "asymmetry": 0.73, "isotope": "49Ti", "quadrupole_coupling_size_MHz": 4.62, "highest_NQR_line_MHz": 0.935}, "V1": {"Vzz_1e21_V_per_m2": 2.41, "asymmetry": 0.35, "Vzz_axis": "towards a neighbouring Ti", "isotope": "51V", "quadrupole_coupling_size_MHz": 3.03, "highest_NQR_line_MHz": 0.641}, "V2": {"Vzz_1e21_V_per_m2": 1.61, "asymmetry": 0.82, "Vzz_axis": "along its bonds to Ti and V", "isotope": "51V", "quadrupole_coupling_size_MHz": 2.02, "highest_NQR_line_MHz": 0.402}, "V3": {"Vzz_1e21_V_per_m2": -0.98, "asymmetry": 0.46, "Vzz_axis": "towards a neighbouring W", "isotope": "51V", "quadrupole_coupling_size_MHz": 1.24, "highest_NQR_line_MHz": 0.259}, "V4": {"Vzz_1e21_V_per_m2": 0.71, "asymmetry": 0.38, "Vzz_axis": "at 82° to its shortest bond (to V)", "isotope": "51V", "quadrupole_coupling_size_MHz": 0.889, "highest_NQR_line_MHz": 0.188}, "V5": {"Vzz_1e21_V_per_m2": 2.25, "asymmetry": 0.69, "Vzz_axis": "towards a neighbouring Ti", "isotope": "51V", "quadrupole_coupling_size_MHz": 2.82, "highest_NQR_line_MHz": 0.574}, "V6": {"Vzz_1e21_V_per_m2": 2.3, "asymmetry": 0.58, "Vzz_axis": "at 17° to its shortest bond (to Ti)", "isotope": "51V", "quadrupole_coupling_size_MHz": 2.89, "highest_NQR_line_MHz": 0.597}, "V7": {"Vzz_1e21_V_per_m2": -1.61, "asymmetry": 0.91, "Vzz_axis": "at 88° to its shortest bond (to V)", "isotope": "51V", "quadrupole_coupling_size_MHz": 2.03, "highest_NQR_line_MHz": 0.396}, "V8": {"Vzz_1e21_V_per_m2": -1.48, "asymmetry": 0.46, "Vzz_axis": "towards a neighbouring W", "isotope": "51V", "quadrupole_coupling_size_MHz": 1.86, "highest_NQR_line_MHz": 0.39}, "W1": {"Vzz_1e21_V_per_m2": -2.23, "asymmetry": 0.71}, "W2": {"Vzz_1e21_V_per_m2": -2.94, "asymmetry": 0.58}, "W3": {"Vzz_1e21_V_per_m2": 3.44, "asymmetry": 0.71}, "W4": {"Vzz_1e21_V_per_m2": -2.4, "asymmetry": 0.33}}}, "ground_state": {"method": "r²SCAN", "program": "dft", "energy_above_hull_meV_per_atom": 35, "magnetic_order": "antiferromagnetic"}, "notes_on_the_results": {"notes": ["At V3, a coarser mesh of k-points changes the gradient by 7%.", "At V4, a coarser mesh of k-points changes the gradient by 10%.", "By Löwdin's projections, V1's d orbitals hold 3.98 electrons, and dxy + dx²−y² − (dxz + dyz)/2 − dz² is +0.02, with z along the axis of Vzz; V5's d orbitals hold 3.99 electrons, and dxy + dx²−y² − (dxz + dyz)/2 − dz² is 0.00, with z along the axis of Vzz; V6's d orbitals hold 3.99 electrons, and dxy + dx²−y² − (dxz + dyz)/2 − dz² is 0.00, with z along the axis of Vzz. These counts move charge from anions to cations, so they compare only between sites with like neighbours, and to about 0.03 electron. A positive imbalance makes Vzz more positive, but uneven p orbitals, which aren't counted, often outweigh it.", "At Ti1, Ti2, W1, W2, W3 and W4, a coarser mesh of k-points may change the gradient by up to a quarter, or by 0.04 × 10²¹ V/m² where it is small.", "Where the asymmetry is near 1, Vzz's sign and axis say little."]}, "run_times": {"this_property": ["r²SCAN single point with electric field gradients, 2 runs (28 atoms, spin-polarised): 9.2 min (144 k-points) and 56 min (280 k-points) on 16 vCPUs (AMD EPYC).", "r²SCAN single point (28 atoms, 245 k-points, spin-polarised): 44 min on 16 vCPUs (AMD EPYC).", "Together these used 29 vCPU-hours."]}}